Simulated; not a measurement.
{"material": "amorphous Zn₄₁In₂₉Si₂₃Sn₇ oxide", "family": "amorphous oxide semiconductors", "design": {"base": "Zn", "second": "Si", "second_percent": 23, "third": "In", "third_percent": 29, "fourth": "Sn", "fourth_percent": 7}, "nominal_atomic_percent": {"In": 11.86, "O": 59.1, "Si": 9.41, "Sn": 2.86, "Zn": 16.77}, "method": "One cell of this glass, which learned potentials quenched from the melt and DFT then relaxed. One cell's values scatter about the glass's. Springs kept the hot anions from pairing. So fast a quench leaves more disorder than a real glass has, and the composition may really crystallise or unmix. VASP then calculated the cells in r²SCAN+rVV10 at one k-point, without spin. A cell counts as relaxed if no force is over 0.15 eV/Å. A learned potential proposes how the ions follow a strain or a field, and directions in which it slides are pinned. That can leave one cell's modulus a fifth too high. The moduli are Voigt's averages, an upper bound. Neighbours are counted within 1.32 times the cation's usual distance to its three nearest anions, and their means are over the cations. The mean bond length averages each kind of bond's median. The formation energy is from the elements' crystals and molecules, whose runs had their own cutoff and k-meshes, with no correction. The electrons' responses are plain r²SCAN's. The spectrum is of independent electrons on a finer mesh, with the empty bands raised by HSE06's shift. Tauc's line is fitted where α is 30,000 to 200,000 per cm, and no gap is given where it ends well below the cells' lowest transitions. The index is at 633 nm, from ε∞ in a finite field, with that spectrum's dispersion.", "check_against_measurements": {"summary": "Against measurements on dense films and bulk glasses of oxides and oxynitrides, this method's mean error, and its root-mean-square error in a change, were: density 1% low and 5% (45 cases); Young's modulus 18% low and 21% (29 cases); index 1% high and 3% (34 cases); dielectric constant κ 3% low and 37% (76 cases); Tauc gap 13% low and 23% (31 cases, and 1 with no value). Over amorphous materials of all sorts, they were 1% high and 2% for 50 bond lengths, and 1% high and 13% for 53 coordination numbers. No formation energy or thermal conductivity was compared.", "properties": {"density": {"bar": "met", "least_change_taken_as_resolved": "12%"}, "Young's modulus": {"bar": "missed, with an error in a change of 21% (23% among films), against a bar of 11% and 64% for predicting no change", "least_change_taken_as_resolved": "26%"}, "refractive index": {"bar": "missed, with an error in a change of 4.1% among films, against a bar of 3.5% and 19% for predicting no change", "least_change_taken_as_resolved": "7%"}, "dielectric constant κ": {"bar": "missed, with an error in a change of 37% (45% among films), against a bar of 15% and 90% for predicting no change", "least_change_taken_as_resolved": "57%"}, "mean bond length": {"bar": "missed, with an error in a change of 2.7% among films, against a bar of 2% and 22% for predicting no change", "least_change_taken_as_resolved": "4%"}, "mean coordination number": {"bar": "missed, with an error in a change of 13% (15% among films), against a bar of 10% and 69% for predicting no change", "least_change_taken_as_resolved": "17%"}}}, "atoms_in_the_cell": {"In": 12, "O": 59, "Si": 10, "Sn": 2, "Zn": 17}, "density_g_per_cm3": 5.276, "youngs_modulus_gpa": 105.379, "mean_coordination": 4.707, "mean_bond_length_angstrom": 1.978, "formation_energy_ev_per_atom": -2.07, "bulk_modulus_gpa": 103.342, "shear_modulus_gpa": 39.615, "failures": [], "structure_from_the_learned_potential": {"cubic_cell_side_angstrom": 10.781, "positions_angstrom": {"In": [[7.701, 3.989, 4.77], [9.639, 0.399, 3.943], [7.146, 0.96, 1.925], [8.647, 4.44, 7.939], [6.378, 6.521, 7.515], [5.314, 8.84, 5.455], [1.603, 4.828, 7.982], [8.618, 9.324, 7.386], [3.694, 0.447, 7.521], [1.839, 1.381, 3.583], [4.547, 5.524, 10.37], [1.637, 8.311, 7.302]], "O": [[9.041, 2.927, 6.373], [1.415, 2.962, 10.578], [1.083, 10.683, 0.352], [3.087, 0.522, 2.141], [5.296, 7.327, 9.226], [3.478, 6.36, 1.341], [9.897, 9.688, 9.105], [6.911, 8.406, 6.8], [3.109, 8.561, 10.082], [2.24, 3.476, 3.342], [6.029, 6.39, 0.935], [2.254, 6.347, 6.692], [1.776, 10.361, 7.504], [5.294, 0.047, 6.168], [7.74, 0.285, 8.102], [9.177, 0.625, 0.137], [5.289, 1.958, 8.222], [9.632, 3.374, 0.965], [9.57, 7.483, 3.948], [8.247, 10.235, 2.791], [5.498, 0.608, 3.202], [9.359, 9.635, 5.393], [4.129, 3.292, 10.626], [10.759, 1.922, 2.633], [0.125, 1.37, 5.26], [2.969, 6.411, 4.116], [5.669, 4.686, 8.73], [10.624, 1.652, 8.034], [8.122, 6.499, 8.921], [3.812, 4.475, 5.863], [4.875, 10.054, 9.144], [7.64, 5.304, 6.391], [6.289, 1.164, 0.115], [9.654, 4.39, 3.531], [8.299, 2.256, 3.16], [0.709, 5.846, 1.27], [0.575, 10.271, 3.037], [6.222, 2.736, 5.651], [4.882, 6.794, 5.952], [3.743, 9.478, 3.987], [10.482, 4.931, 8.885], [0.819, 3.607, 6.421], [2.872, 3.222, 8.283], [2.583, 5.635, 9.685], [10.065, 8.963, 0.966], [4.704, 9.475, 1.434], [0.83, 7.618, 9.228], [3.081, 1.552, 5.332], [1.042, 8.412, 5.156], [6.77, 4.987, 3.216], [1.722, 8.423, 1.731], [8.416, 6.087, 1.34], [7.742, 9.139, 10.544], [7.916, 2.99, 9.149], [6.679, 3.917, 0.79], [6.102, 8.135, 3.608], [2.914, 1.033, 9.616], [3.755, 8.613, 7.414], [10.056, 7.696, 6.82]], "Si": [[10.225, 8.223, 5.251], [7.03, 5.231, 1.666], [2.831, 2.657, 9.815], [3.495, 6.045, 5.621], [9.615, 3.11, 2.554], [10.568, 2.34, 6.529], [9.233, 9.791, 10.603], [0.665, 9.646, 1.553], [4.287, 8.563, 8.941], [4.297, 10.375, 2.724]], "Sn": [[6.071, 2.915, 9.917], [1.905, 7.1, 0.125]], "Zn": [[4.941, 1.543, 4.82], [7.524, 7.192, 10.628], [7.911, 8.426, 3.411], [0.1, 4.486, 10.774], [2.553, 5.123, 2.556], [2.272, 8.223, 3.688], [6.701, 1.352, 6.919], [4.965, 7.595, 2.125], [6.605, 10.5, 9.647], [4.823, 3.592, 7.228], [2.352, 3.402, 5.254], [9.964, 6.094, 2.538], [0.868, 0.157, 9.028], [9.953, 6.927, 8.793], [9.005, 1.455, 9.073], [0.158, 1.693, 0.635], [3.365, 10.432, 0.173]]}}, "structure_relaxed_by_dft": {"cubic_cell_side_angstrom": 10.754, "positions_angstrom": {"In": [[7.699, 3.98, 4.765], [9.608, 0.394, 3.949], [7.147, 0.956, 1.896], [8.617, 4.43, 7.931], [6.36, 6.501, 7.497], [5.311, 8.823, 5.444], [1.596, 4.824, 7.97], [8.6, 9.296, 7.377], [3.674, 0.464, 7.468], [1.839, 1.358, 3.587], [4.547, 5.508, 10.35], [1.625, 8.295, 7.284]], "O": [[8.994, 2.894, 6.368], [1.394, 2.966, 10.549], [1.071, 10.662, 0.353], [3.083, 0.521, 2.128], [5.273, 7.307, 9.199], [3.475, 6.34, 1.339], [9.875, 9.672, 9.088], [6.883, 8.396, 6.814], [3.094, 8.551, 10.052], [2.221, 3.449, 3.335], [6.025, 6.373, 0.934], [2.247, 6.333, 6.672], [1.764, 10.342, 7.466], [5.294, 0.055, 6.135], [7.742, 0.294, 8.068], [9.141, 0.627, 0.165], [5.272, 1.945, 8.192], [9.585, 3.364, 0.974], [9.558, 7.451, 3.925], [8.234, 10.204, 2.768], [5.499, 0.618, 3.185], [9.316, 9.594, 5.377], [4.107, 3.288, 10.594], [10.733, 1.909, 2.638], [0.131, 1.353, 5.268], [2.961, 6.395, 4.092], [5.654, 4.667, 8.691], [10.613, 1.663, 8.038], [8.093, 6.478, 8.904], [3.796, 4.46, 5.833], [4.851, 10.044, 9.107], [7.639, 5.306, 6.369], [6.248, 1.151, 0.107], [9.645, 4.374, 3.549], [8.272, 2.246, 3.175], [0.723, 5.826, 1.278], [0.577, 10.238, 3.045], [6.202, 2.756, 5.641], [4.876, 6.776, 5.934], [3.737, 9.465, 3.98], [10.448, 4.919, 8.866], [0.78, 3.626, 6.407], [2.856, 3.206, 8.246], [2.593, 5.627, 9.648], [10.041, 8.929, 0.971], [4.718, 9.445, 1.428], [0.825, 7.599, 9.214], [3.075, 1.552, 5.341], [1.044, 8.396, 5.146], [6.773, 4.971, 3.21], [1.731, 8.402, 1.726], [8.417, 6.061, 1.328], [7.712, 9.123, 10.518], [7.893, 2.985, 9.143], [6.647, 3.898, 0.786], [6.092, 8.104, 3.607], [2.891, 1.028, 9.587], [3.743, 8.597, 7.374], [10.036, 7.662, 6.808]], "Si": [[10.201, 8.189, 5.236], [7.026, 5.211, 1.656], [2.808, 2.653, 9.783], [3.484, 6.033, 5.598], [9.591, 3.097, 2.565], [10.533, 2.333, 6.527], [9.209, 9.765, 10.588], [0.667, 9.62, 1.555], [4.27, 8.548, 8.908], [4.3, 10.352, 2.711]], "Sn": [[6.042, 2.898, 9.883], [1.907, 7.08, 0.125]], "Zn": [[4.935, 1.56, 4.79], [7.503, 7.185, 10.609], [7.899, 8.401, 3.381], [0.063, 4.485, 0.001], [2.531, 5.094, 2.538], [2.263, 8.207, 3.672], [6.691, 1.346, 6.89], [4.947, 7.556, 2.14], [6.586, 10.475, 9.594], [4.84, 3.581, 7.169], [2.315, 3.403, 5.254], [9.956, 6.075, 2.544], [0.885, 0.16, 9.018], [9.921, 6.913, 8.78], [8.989, 1.458, 9.069], [0.165, 1.691, 0.642], [3.402, 10.422, 0.158]]}}, "run_times": ["melt and quench on the learned potential PET-MAD-S 1.6 (with VASP's single points, to correct its pressure), 6 runs (100 to 103 atoms): 2,992 to 4,128 s each on 16 vCPUs (AMD EPYC).", "r²SCAN+rVV10 relaxation in VASP, 6 runs (100 to 103 atoms): 829 to 5,395 s each on 16 vCPUs (AMD EPYC, Intel Xeon).", "r²SCAN response to a field in VASP, 4 runs (100 to 103 atoms): 1,823 to 3,717 s each on 16 vCPUs (AMD EPYC).", "r²SCAN+rVV10 force constants in VASP, 4 runs (100 to 103 atoms): 1,867 to 2,179 s each on 16 vCPUs (AMD EPYC).", "r²SCAN+rVV10 elastic constants in VASP, 6 runs (100 to 103 atoms): 2,025 to 4,101 s each on 16 vCPUs (AMD EPYC, Intel Xeon).", "HSE06 levels in VASP, 4 runs (100 to 103 atoms): 251 to 305 s each on 16 vCPUs (AMD EPYC).", "r²SCAN optical spectrum in VASP, 4 runs (100 to 103 atoms): 1,331 to 2,609 s each on 16 vCPUs (AMD EPYC, Intel Xeon)."]}